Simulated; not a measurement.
{"formula": "RbYCo2Cl8", "space_group": "C2/m", "property": "effective masses", "method": {"name": "r²SCAN+U+rVV10 without spin–orbit coupling or phonons, as the bare bands' conductivity masses, averaged over each edge's carriers at 300 K", "program": "The DFT code and BoltzTraP2 26.3.1"}, "notes": ["A carrier's mass is the harmonic mean over directions.", "The distance to the next band is the least at one k-point, among the states within 0.1 eV of the edge.", "The moments are held in their order, which a real crystal may have lost at 300 K. Another order, even of nearly the same energy, can halve or double a heavy mass.", "Values are capped at 50 mₑ. A heavier mass is only rough, and the interpolation's noise can make it far too light.", "These masses can depend strongly on the U, and with the same U two codes differed by a quarter in one of our tests. Real carriers in such a crystal may hop as small polarons, which are left out.", "Coordinates of k are in the reciprocal axes of the conventional cell.", "The remaining notes are on the crystal's structure and ground state.", "In our tests on five chlorides and bromides, the gap in r²SCAN with a U was up to 1.5 eV too narrow.", "r²SCAN+U+rVV10 can choose the wrong magnetic order, or give one to a crystal that really has none."], "caution": "Some of these results are doubtful; see the notes after them.", "values": {"electron_mass_mₑ": "over 50", "electron_masses_by_direction_mₑ": {"at 4° from a": "over 50", "along b": "over 50", "at 4° from the normal to the ab plane": "over 50"}, "electron_density_of_states_mass_mₑ": 16, "effective_density_of_conduction_states_at_300_K_per_cm3": 1.7e+21, "conduction_bottom_at": "zone-boundary point k = (0, 0, 0.5)", "distance_to_the_next_conduction_band_of_its_spin_eV": 0.23, "hole_mass_mₑ": 15, "hole_masses_by_direction_mₑ": {"at 13° from the normal to the bc plane": 9.8, "along b": 15, "at 13° from c": 32}, "hole_density_of_states_mass_mₑ": 16, "effective_density_of_valence_states_at_300_K_per_cm3": 1.7e+21, "valence_top_at": "zone-boundary point k = (0, 0, 0.5)", "distance_to_the_next_valence_band_of_its_spin_eV": 0.0}, "structure": {"cell": {"a": 10.193, "b": 7.244, "c": 9.358, "beta": 99.3}, "sites": [["Rb", "2a", 0, 0, 0], ["Y", "2c", 0, 0, 0.5], ["Co", "4i", 0.3955, 0, 0.7219], ["Cl", "4i", 0.2571, 0, 0.5014], ["Cl", "4i", 0.3165, 0, 0.9278], ["Cl", "8j", 0.033, 0.2483, 0.7106]], "relaxed_in": "r²SCAN+U+rVV10 (U = 2.3 eV on Co)", "starting_structure": "a calculated one from the Alexandria database"}, "ground_state": {"method": "r²SCAN+U+rVV10", "program": "dft", "energy_above_hull_meV_per_atom": 86, "magnetic_order": "antiferromagnetic"}, "notes_on_the_results": {"notes": ["Electrons, whose edge lies at the zone-boundary point k = (0, 0, 0.5): 72 mₑ at 4° from a, 79 along b and 190 at 4° from the normal to the ab plane, with a harmonic mean of 94. Their density-of-states mass, with all bands and valleys, is 16.4 mₑ. At the edge's own wavevector, the next band of its spin lies 0.27 eV higher. Among the states within 0.1 eV of the edge, that vertical distance falls to about 0.23 eV."], "on_the_method": {"known_error": "We have no test on magnets or on bands as narrow as its electrons' and holes', whose masses depend strongly on the functional and the U, and whose real carriers often hop as small polarons."}}, "run_times": {"this_property": ["r²SCAN+U+rVV10 single point with band energies, 4 runs (12 atoms, 120 k-points, spin-polarised): from 39 s (bands at 57 k-points) to 89 s (bands at 320 k-points) on 16 vCPUs (Intel Xeon), summing to 4.8 min.", "BoltzTraP2, band interpolation and Boltzmann transport (12 atoms, 14 bands, 269 irreducible k-points): 7 s on 4 vCPUs (AMD EPYC).", "Together these used 76 vCPU-minutes."]}}